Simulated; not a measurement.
{"formula": "YWN3", "space_group": "C2/c", "property": "electric field gradients and quadrupole couplings", "method": {"name": "r²SCAN", "program": "dft", "known_error": "In our tests on 74 crystals, 83 quadrupole couplings of various elements lay typically 10% from the measured ones, and within 25% four times in five, though small ones can be far off."}, "notes": ["The gradients are for atoms at rest. Vzz is the tensor's principal value of largest size. A coupling is the size of eQVzz/h, for the isotope's tabulated quadrupole moment Q (Stone, IAEA, INDC(NDS)-0833, 2021). A site's number counts its element's sites in the structure's order.", "Spin–orbit coupling is left out, which can move the gradients at and beside W. In our tests it moved some heavy elements' by next to nothing, and Bi's in Bi₂Se₃ by over half.", "We haven't compared a gradient at W with measurement, so the known error doesn't cover it.", "The remaining notes are on the crystal's structure and ground state.", "The gap in r²SCAN is typically 20 to 30% too narrow, by our tests."], "caution": "Some of these results are doubtful; see the notes after them.", "values": {"sites": {"Y1": {"Vzz_1e21_V_per_m2": -6.58, "asymmetry": 0.76}, "Y2": {"Vzz_1e21_V_per_m2": 11.3, "asymmetry": 0.34}, "W": {"Vzz_1e21_V_per_m2": 17.4, "asymmetry": 0.44}, "N1": {"Vzz_1e21_V_per_m2": 1.34, "asymmetry": 0.97, "isotope": "14N", "quadrupole_coupling_size_MHz": 0.66, "highest_NQR_line_MHz": 0.656}, "N2": {"Vzz_1e21_V_per_m2": -2.73, "asymmetry": 0.31, "Vzz_axis": "towards a neighbouring W", "isotope": "14N", "quadrupole_coupling_size_MHz": 1.35, "highest_NQR_line_MHz": 1.12}, "N3": {"Vzz_1e21_V_per_m2": 0.71, "asymmetry": 0.41, "Vzz_axis": "at 89° to its shortest bond (to W)", "isotope": "14N", "quadrupole_coupling_size_MHz": 0.349, "highest_NQR_line_MHz": 0.297}}}, "structure": {"cell": {"a": 10.995, "b": 9.486, "c": 6.237, "beta": 111.23}, "sites": [["Y", "4e", 0, 0.0893, 0.25], ["Y", "4e", 0, 0.7059, 0.25], ["W", "8f", 0.209, 0.4093, 0.2321], ["N", "8f", 0.1112, 0.1097, 0.6535], ["N", "8f", 0.1329, 0.2418, 0.154], ["N", "8f", 0.143, 0.501, 0.4436]], "relaxed_in": "r²SCAN", "starting_structure": "a calculated one from the Materials Project"}, "ground_state": {"method": "r²SCAN", "program": "dft", "energy_above_hull_meV_per_atom": 0, "magnetic_order": "none"}, "notes_on_the_results": {"notes": ["By Löwdin's projections, N1's p orbital along the axis of Vzz holds 1.41 electrons, and the two across it 1.42 each on average; N2's p orbital along the axis of Vzz holds 1.38 electrons, and the two across it 1.37 each on average; N3's p orbital along the axis of Vzz holds 1.43 electrons, and the two across it 1.40 each on average. These counts move charge from anions to cations, so they compare only between sites with like neighbours, and to about 0.03 electron. So small an imbalance says little about the gradient.", "Where the asymmetry is near 1, Vzz's sign and axis say little."]}, "run_times": {"this_property": ["r²SCAN single point with electric field gradients (20 atoms, 120 k-points): 5 s on 16 vCPUs (AMD EPYC).", "r²SCAN single point (20 atoms, 120 k-points): 28 s on 16 vCPUs (Intel Xeon).", "Together these used 8.8 vCPU-minutes."]}}